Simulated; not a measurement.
{"formula": "Pd6GaTe", "space_group": "P4/mmm", "property": "electric field gradients and quadrupole couplings", "method": {"name": "r²SCAN", "program": "our DFT code", "known_error": "In our tests on 74 crystals, 83 quadrupole couplings of various elements lay typically 10% from the measured ones, and within 25% four times in five, though small ones can be far off."}, "notes": ["The gradients are for atoms at rest. Vzz is the tensor's principal value of largest size. A coupling is the size of eQVzz/h, for the isotope's tabulated quadrupole moment Q (Stone, IAEA, INDC(NDS)-0833, 2021). A site's number counts its element's sites in the structure's order.", "Spin–orbit coupling is left out, which can move the gradients at and beside Te. In our tests it moved some heavy elements' by next to nothing, and Bi's in Bi₂Se₃ by over half."], "caution": "Some of these results are doubtful; see the notes after them.", "values": {"sites": {"Pd1": {"Vzz_1e21_V_per_m2": -5.47, "asymmetry": 0.0, "isotope": "105Pd", "quadrupole_coupling_size_MHz": 87.3, "highest_NQR_line_MHz": 26.2}, "Pd2": {"Vzz_1e21_V_per_m2": -7.99, "asymmetry": 0.0, "isotope": "105Pd", "quadrupole_coupling_size_MHz": 128, "highest_NQR_line_MHz": 38.3}, "Pd3": {"Vzz_1e21_V_per_m2": -7.66, "asymmetry": 0.01, "isotope": "105Pd", "quadrupole_coupling_size_MHz": 122, "highest_NQR_line_MHz": 36.7}, "Ga": {"Vzz_1e21_V_per_m2": -0.37, "asymmetry": 0.0, "Vzz_axis": "along c", "isotope": "69Ga", "quadrupole_coupling_size_MHz": 1.52, "highest_NQR_line_MHz": 0.759}, "Te": {"Vzz_1e21_V_per_m2": 12.7, "asymmetry": 0.0}}}, "structure": {"cell": {"a": 3.984, "c": 7.897}, "sites": [["Pd", "1a", 0, 0, 0], ["Pd", "1b", 0, 0, 0.5], ["Pd", "4i", 0, 0.5, 0.2373], ["Ga", "1c", 0.5, 0.5, 0], ["Te", "1d", 0.5, 0.5, 0.5]], "relaxed_in": "r²SCAN", "starting_structure": "a calculated one from the Alexandria database"}, "ground_state": {"method": "r²SCAN", "program": "our DFT code", "energy_above_hull_meV_per_atom": 65, "magnetic_order": "none"}, "notes_on_the_results": {"notes": ["By Löwdin's projections, Ga's p orbital along the axis of Vzz holds 0.69 electrons, and the two across it 0.68 each on average. These counts move charge from anions to cations, so they compare only between sites with like neighbours, and to about 0.03 electron. In our tests an imbalance of under 0.2 electron followed the gradient poorly.", "The gradient at Pd1, Pd2 and Pd3 is what is left of large parts that cancel. In our repeats of gradients over 0.3 × 10²¹ V/m² that passed our other checks, our DFT code's and VASP's sizes differed by over a quarter at 3 of 36 sites of Pd and 12 of 55 of Pt.", "At Pd1, Pd2, Pd3 and Te, a coarser mesh of k-points may change the gradient by up to a quarter, or by 0.04 × 10²¹ V/m² where it is small."]}, "run_times": {"this_property": ["Our DFT code, r²SCAN single point with electric field gradients (8 atoms, 3,150 k-points): 18 s on 16 vCPUs (AMD EPYC).", "Our DFT code, r²SCAN single point with electric field gradients (8 atoms, 1,440 k-points): 22 s on 4 vCPUs (AMD EPYC).", "Our DFT code, r²SCAN single point (8 atoms, 810 k-points): 19 s on 4 vCPUs (AMD EPYC).", "Together these used 7.5 vCPU-minutes."]}}